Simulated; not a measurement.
{"formula": "LaAs2P", "space_group": "Pm", "property": "band gap", "method": {"name": "HSE06, without phonons or spin–orbit coupling", "program": "dft", "known_error": "In our tests HSE06 closed several narrow gaps, of up to 0.3 eV, and an optical one of 0.75 eV. A zero can also be false where the real crystal has a lower symmetry."}, "caution": "The crystal's structure or ground state is in some doubt; see the notes after the results.", "structure": {"cell": {"a": 4.241, "b": 4.035, "c": 5.927, "beta": 110.02}, "sites": [["La", "1a", 0, 0, 0], ["As", "1a", 0.2852, 0, 0.5716], ["As", "1b", 0.6301, 0.5, 0.5284], ["P", "1b", 0.5515, 0.5, 0.1267]], "relaxed_in": "r²SCAN", "starting_structure": "a calculated one from the Alexandria database"}, "values": {"band_gap_eV": 0.0}, "ground_state": {"method": "r²SCAN", "program": "dft", "energy_above_hull_meV_per_atom": 43, "band_gap_eV": 0.0, "magnetic_order": "none"}, "notes_on_the_results": {"notes": ["The bands touch, cross or nearly do, so any gap is under 0.05 eV.", "The band edges aren't followed once the gap has closed, so how far the bands overlap or have crossed is unknown.", "The remaining notes are on the crystal's structure and ground state.", "The ground state's bands, in r²SCAN, touch or overlap only slightly, and that functional can close a real gap."]}, "run_times": {"this_property": ["HSE06 single point with band energies (4 atoms, 180 k-points, bands at 8 k-points): 27 s on 16 vCPUs (AMD EPYC)."]}}